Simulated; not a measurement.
{"material": "amorphous Zr₀.₈Sr₀.₂O₁.₈ on monolayer MoS₂", "family": "amorphous insulators on monolayer channels", "design": {"channel": "MoS2", "host": "Zr", "guest": "Sr", "share": 0.2, "nitrogen": 0}, "what": "one periodic stack of amorphous Zr₀.₈Sr₀.₂O₁.₈ and monolayer MoS₂, with two interfaces", "formula": "Mo12Sr8Zr32H8O76S24", "method": "A stack is periodic, with one perfect trigonal prismatic sheet of 12 formula units between the two faces of a film of the insulator. The film was melted and quenched alone by the learned potential PET-MAD, with every mass set to 25 u, and four hydrogens on each face, which extra anions balance (two H₂O in an oxide). Restraints kept it within 21 Å, the anions apart, and each hydrogen on an anion near its face. That potential, with D3's dispersion, laid the sheet on the film and set the stack's height. Then r²SCAN+rVV10 relaxed its atoms for up to about eight steps at Γ, and r²SCAN at one other k-point lined up the sheet and the film's middle by the potentials at their atoms. The insulator's edges are medians over 6 cells of the glass alone, which PET-MAD quenched and r²SCAN relaxed. They are from PBE0 with 1/ε∞ of exact exchange, in one snapshot of PET-MAD's zero-point and 300 K vibrations. The sheet is cut from the 2H crystal, as r²SCAN+rVV10 relaxes that. Its edges are the free sheet's in HSE06, each moved as spin–orbit coupling moves r²SCAN's. The code is our DFT code, but for the crystal, the spin–orbit shifts and the glass's ε∞, which are VASP's.", "check_against_measurements": {"summary": "This method failed its check, against 20 barriers for holes by photoemission on MoS₂ and WS₂ of one or more layers. A change of insulator was 1.31 eV off (root mean square), where 0.5 was allowed and predicting no change gives 1.28. The values were 1.0 eV off, and the worst, one each of TiO₂ and ZnO, 2.5 eV. Three changes of channel on silica were 0.95 eV off, against 0.57. Six conduction edges by internal photoemission were from 0.4 eV too low to 1.4 eV too high. These figures are from before hydrogen was tethered to the anions in the melt. The channel's gap, which the barrier for electrons subtracts, is unchecked, as are the density, the permittivity and the bonds.", "properties": {}}, "caveats": ["The barriers rest on the dipoles of the film's faces, which the potential and the assumed amount of hydrogen set, and the standard errors leave that out. The potential feels no long-range field, and nothing keeps a film unpolarised. So a stack's barriers are for the film's middle, between faces whose own can differ by 2 eV. An insulator that is grown on a sheet may meet it quite differently, and its screening of the sheet's gap isn't included.", "A stack has a gap if r²SCAN gives it over 0.3 eV at its one k-point. The others are averaged in, and the mean is unsound if they are the majority.", "By our own rule, a cell is partly crystallised if its cations' strongest Bragg peak is over half a perfect crystal's. Glassy ones have 0.15 to 0.4 of it, and some lie between.", "The hybrid's gaps of these glasses can miss those of real films by about 2 eV either way. Silica's is 9.9 eV against a measured 8.9 (Afanas'ev and Stesmans, 2000).", "The quick quench leaves defects in some films, such as molecules of water, or silicon with under four anions."], "against_photoemission": "This very pair wasn't compared. In the check's ZrO₂ on monolayer MoS₂, the barrier for holes is 1.51 eV below one group's measured value. In the check's ZrO₂ on multilayer MoS₂, the barrier for holes is 0.23 eV above one group's measured value. Those two groups' measurements conflict by about 1.7 eV, once the calculated change with thickness is allowed for. This design may miss by another amount.", "this_stack": {"electron_barrier_ev": 2.966, "hole_barrier_ev": 0.773, "r2scan_gap_at_one_k_point_ev": 1.947}, "mean_of_all_stacks": {"electron_barrier_ev": 2.738, "hole_barrier_ev": 1.001, "percent_with_a_gap": 100.0}, "partly_crystallised": false, "strongest_bragg_peak_of_the_cations": 0.442, "closest_pair_across_without_hydrogen": {"atoms": "S–O", "angstrom": 3.09}, "hydrogens_on_no_anion": 0, "oxygens_with_two_or_more_hydrogens": 0, "quench_ps": 14.7, "structure_from_learned_potential": {"lattice_angstrom": [[11.0, 0.0, 0.0], [-5.5, 9.526, 0.0], [0.0, 0.0, 25.18]], "sites_fractional": [["Mo", 0.171, 0.6851, 0.0538], ["S", 0.8372, 0.3493, 0.9914], ["S", 0.8373, 0.3523, 0.1128], ["Mo", 0.3367, 0.0169, 0.0539], ["S", 0.0049, 0.6846, 0.9906], ["S", 0.0015, 0.6858, 0.1129], ["Mo", 0.1699, 0.1831, 0.0543], ["S", 0.8347, 0.8503, 0.9916], ["S", 0.8372, 0.8506, 0.1152], ["Mo", 0.3384, 0.5171, 0.0552], ["S", 0.0039, 0.1826, 0.9922], ["S", 0.0027, 0.1829, 0.1159], ["Mo", 0.5031, 0.8501, 0.0546], ["S", 0.1725, 0.5171, 0.9942], ["S", 0.1695, 0.5169, 0.1159], ["Mo", 0.5031, 0.3498, 0.0544], ["S", 0.1715, 0.0189, 0.9917], ["S", 0.1689, 0.0157, 0.1152], ["Mo", 0.6693, 0.6836, 0.054], ["S", 0.3368, 0.3505, 0.9932], ["S", 0.3366, 0.3493, 0.1166], ["Mo", 0.8364, 0.0164, 0.0539], ["S", 0.5022, 0.6834, 0.993], ["S", 0.5043, 0.6847, 0.1166], ["Mo", 0.6686, 0.1823, 0.0533], ["S", 0.3381, 0.8509, 0.9923], ["S", 0.3362, 0.851, 0.116], ["Mo", 0.8358, 0.5181, 0.052], ["S", 0.5023, 0.1838, 0.9922], ["S", 0.5038, 0.1833, 0.1159], ["Mo", 0.0028, 0.8518, 0.0524], ["S", 0.6671, 0.5163, 0.9916], ["S", 0.6713, 0.5174, 0.1153], ["Mo", 0.0042, 0.3489, 0.0537], ["S", 0.6692, 0.0153, 0.9923], ["S", 0.6706, 0.018, 0.1159], ["O", 0.8367, 0.395, 0.8286], ["Zr", 0.3564, 0.1908, 0.6042], ["O", 0.5271, 0.3708, 0.7828], ["O", 0.7043, 0.1514, 0.6463], ["O", 0.8571, 0.0168, 0.2969], ["Zr", 0.7481, 0.3508, 0.6578], ["Zr", 0.758, 0.3013, 0.4109], ["Sr", 0.3524, 0.4924, 0.261], ["O", 0.2223, 0.52, 0.4406], ["Zr", 0.0916, 0.9879, 0.6826], ["O", 0.4265, 0.4652, 0.4407], ["Zr", 0.0493, 0.5317, 0.8202], ["O", 0.3059, 0.6901, 0.2353], ["O", 0.8076, 0.3304, 0.2337], ["O", 0.5221, 0.6033, 0.6903], ["Zr", 0.7524, 0.4871, 0.7746], ["O", 0.3826, 0.1912, 0.4109], ["O", 0.9366, 0.8326, 0.7295], ["Zr", 0.388, 0.8978, 0.7658], ["O", 0.5285, 0.3063, 0.304], ["O", 0.613, 0.1708, 0.8687], ["O", 0.1048, 0.0014, 0.3428], ["O", 0.8629, 0.8846, 0.5139], ["Zr", 0.9684, 0.4691, 0.2828], ["O", 0.4403, 0.3256, 0.538], ["O", 0.5431, 0.3387, 0.6411], ["O", 0.721, 0.8845, 0.7081], ["O", 0.2798, 0.341, 0.7662], ["O", 0.2944, 0.155, 0.6826], ["O", 0.5496, 0.5909, 0.3441], ["O", 0.3333, 0.6108, 0.3366], ["O", 0.0153, 0.7451, 0.4158], ["Zr", 0.7535, 0.7194, 0.6885], ["Zr", 0.691, 0.1695, 0.798], ["O", 0.4451, 0.0826, 0.5838], ["O", 0.1843, 0.881, 0.7131], ["O", 0.6452, 0.6552, 0.2543], ["Zr", 0.0572, 0.2437, 0.7566], ["Zr", 0.0511, 0.1863, 0.3129], ["Sr", 0.684, 0.1618, 0.546], ["O", 0.8703, 0.5952, 0.2975], ["Zr", 0.3489, 0.1779, 0.7621], ["O", 0.0776, 0.3631, 0.2792], ["O", 0.2031, 0.7428, 0.8012], ["O", 0.7467, 0.6821, 0.6094], ["O", 0.9283, 0.9411, 0.6333], ["O", 0.1685, 0.7442, 0.496], ["Zr", 0.7835, 0.0228, 0.6487], ["O", 0.1844, 0.2338, 0.5937], ["O", 0.6872, 0.6394, 0.7712], ["O", 0.7662, 0.4305, 0.5796], ["O", 0.0768, 0.1627, 0.4883], ["O", 0.49, 0.1077, 0.7498], ["O", 0.2772, 0.0108, 0.8114], ["O", 0.9592, 0.8849, 0.8482], ["Zr", 0.3417, 0.7863, 0.3064], ["O", 0.8236, 0.3372, 0.3354], ["Sr", 0.7395, 0.8738, 0.8065], ["Zr", 0.4688, 0.5211, 0.7638], ["O", 0.7963, 0.5481, 0.6963], ["O", 0.6432, 0.8491, 0.3891], ["O", 0.667, 0.3112, 0.4809], ["O", 0.2434, 0.5119, 0.6377], ["Zr", 0.5133, 0.3499, 0.4572], ["Zr", 0.0648, 0.3387, 0.614], ["O", 0.5983, 0.1099, 0.3845], ["O", 0.0617, 0.3882, 0.5361], ["Zr", 0.6183, 0.4868, 0.5824], ["O", 0.994, 0.1906, 0.6831], ["Zr", 0.0287, 0.3112, 0.4596], ["Zr", 0.6686, 0.5068, 0.3244], ["Zr", 0.1539, 0.659, 0.4238], ["O", 0.9611, 0.4599, 0.4365], ["Zr", 0.6584, 0.7578, 0.5363], ["Sr", 0.9209, 0.9691, 0.4214], ["O", 0.954, 0.4196, 0.6458], ["O", 0.3866, 0.7724, 0.7071], ["O", 0.4924, 0.5978, 0.5808], ["O", 0.1614, 0.498, 0.8729], ["Zr", 0.4335, 0.6969, 0.6394], ["Zr", 0.4423, 0.6293, 0.4033], ["O", 0.5491, 0.882, 0.2906], ["O", 0.1732, 0.9838, 0.5809], ["O", 0.8708, 0.1468, 0.7942], ["O", 0.346, 0.9798, 0.3061], ["Zr", 0.022, 0.0486, 0.5561], ["O", 0.9467, 0.6429, 0.7963], ["Zr", 0.6928, 0.8255, 0.3118], ["O", 0.0829, 0.4434, 0.7586], ["O", 0.0462, 0.5962, 0.2178], ["Zr", 0.079, 0.8556, 0.7908], ["O", 0.0368, 0.2232, 0.3868], ["Zr", 0.333, 0.145, 0.3351], ["O", 0.2523, 0.2488, 0.2943], ["Zr", 0.553, 0.9486, 0.4306], ["O", 0.6274, 0.8699, 0.5998], ["O", 0.1226, 0.67, 0.3359], ["O", 0.3664, 0.8034, 0.4007], ["O", 0.8995, 0.1324, 0.5808], ["O", 0.8243, 0.7695, 0.3504], ["O", 0.476, 0.97, 0.4985], ["O", 0.5323, 0.7528, 0.4784], ["Sr", 0.1269, 0.6368, 0.6864], ["Zr", 0.0096, 0.7827, 0.3409], ["Sr", 0.6285, 0.1382, 0.2853], ["O", 0.4628, 0.6441, 0.8209], ["O", 0.6787, 0.4461, 0.3987], ["O", 0.1121, 0.0768, 0.7579], ["Sr", 0.892, 0.5905, 0.5019], ["O", 0.7396, 0.3142, 0.7378], ["Zr", 0.308, 0.895, 0.5491], ["O", 0.3147, 0.7692, 0.6001], ["O", 0.8126, 0.1686, 0.4559], ["O", 0.5701, 0.9534, 0.8012], ["Sr", 0.3107, 0.459, 0.5242], ["O", 0.6668, 0.5801, 0.5076], ["H", 0.0009, 0.6408, 0.2007], ["H", 0.2142, 0.6615, 0.2185], ["H", 0.825, 0.3508, 0.1963], ["H", 0.6951, 0.6753, 0.221], ["H", 0.1738, 0.4947, 0.9106], ["H", 0.6601, 0.257, 0.8884], ["H", 0.3804, 0.621, 0.842], ["H", 0.9992, 0.9309, 0.8814]]}, "structure_after_r2scan": {"lattice_angstrom": [[11.0, 0.0, 0.0], [-5.5, 9.526, 0.0], [0.0, 0.0, 25.18]], "sites_fractional": [["Mo", 0.1915, 0.7507, 0.0493], ["S", 0.8582, 0.4166, 0.9861], ["S", 0.8576, 0.4168, 0.1094], ["Mo", 0.3578, 0.0835, 0.0488], ["S", 0.0254, 0.7508, 0.9865], ["S", 0.0239, 0.7505, 0.1105], ["Mo", 0.1909, 0.2499, 0.0493], ["S", 0.8572, 0.9172, 0.9869], ["S", 0.8577, 0.9165, 0.1111], ["Mo", 0.3582, 0.5839, 0.0491], ["S", 0.0243, 0.2492, 0.9872], ["S", 0.0243, 0.2507, 0.1113], ["Mo", 0.5244, 0.9168, 0.0492], ["S", 0.1923, 0.5853, 0.9875], ["S", 0.1912, 0.5831, 0.1108], ["Mo", 0.5246, 0.4165, 0.049], ["S", 0.1911, 0.0839, 0.9868], ["S", 0.1909, 0.0829, 0.111], ["Mo", 0.691, 0.7501, 0.0489], ["S", 0.3574, 0.4166, 0.9872], ["S", 0.3581, 0.4171, 0.1114], ["Mo", 0.8574, 0.0834, 0.0494], ["S", 0.5243, 0.7503, 0.9869], ["S", 0.5248, 0.7503, 0.1113], ["Mo", 0.6906, 0.2496, 0.0482], ["S", 0.3581, 0.9169, 0.9869], ["S", 0.3579, 0.9173, 0.1113], ["Mo", 0.858, 0.5838, 0.0483], ["S", 0.5238, 0.2502, 0.9866], ["S", 0.5249, 0.2498, 0.1109], ["Mo", 0.0243, 0.917, 0.0487], ["S", 0.6905, 0.5833, 0.9867], ["S", 0.6919, 0.5836, 0.1108], ["Mo", 0.025, 0.417, 0.0487], ["S", 0.691, 0.0824, 0.9869], ["S", 0.6907, 0.084, 0.1111], ["O", 0.8281, 0.3775, 0.8307], ["Zr", 0.3506, 0.1638, 0.6067], ["O", 0.5222, 0.3544, 0.7836], ["O", 0.7041, 0.1343, 0.6479], ["O", 0.8495, 0.9942, 0.2979], ["Zr", 0.7451, 0.3326, 0.66], ["Zr", 0.753, 0.2828, 0.4113], ["Sr", 0.3459, 0.4732, 0.2659], ["O", 0.2175, 0.4986, 0.4425], ["Zr", 0.0748, 0.9849, 0.6914], ["O", 0.4251, 0.4486, 0.4435], ["Zr", 0.0426, 0.5152, 0.8234], ["O", 0.2911, 0.6666, 0.2364], ["O", 0.7991, 0.3065, 0.2313], ["O", 0.5193, 0.5856, 0.6914], ["Zr", 0.7485, 0.4715, 0.7766], ["O", 0.3789, 0.1749, 0.4121], ["O", 0.9257, 0.8244, 0.7367], ["Zr", 0.3804, 0.8788, 0.7685], ["O", 0.5214, 0.2867, 0.3048], ["O", 0.609, 0.1549, 0.8719], ["O", 0.0976, 0.98, 0.3434], ["O", 0.8568, 0.8622, 0.5153], ["Zr", 0.9599, 0.4497, 0.2813], ["O", 0.4355, 0.301, 0.5407], ["O", 0.5378, 0.3158, 0.6435], ["O", 0.7125, 0.8649, 0.7085], ["O", 0.2758, 0.3309, 0.7683], ["O", 0.2851, 0.1333, 0.6856], ["O", 0.5391, 0.5687, 0.3446], ["O", 0.3221, 0.5913, 0.3396], ["O", 0.0093, 0.7227, 0.416], ["Zr", 0.7507, 0.7023, 0.6903], ["Zr", 0.6847, 0.1517, 0.7999], ["O", 0.4403, 0.0549, 0.5888], ["O", 0.171, 0.8682, 0.7192], ["O", 0.6369, 0.6318, 0.2547], ["Zr", 0.0546, 0.2338, 0.7603], ["Zr", 0.0422, 0.1653, 0.3135], ["Sr", 0.6791, 0.1421, 0.5473], ["O", 0.8622, 0.5766, 0.296], ["Zr", 0.3454, 0.1606, 0.7649], ["O", 0.0683, 0.3428, 0.2795], ["O", 0.1989, 0.7237, 0.8063], ["O", 0.7379, 0.6616, 0.6113], ["O", 0.9244, 0.9168, 0.6355], ["O", 0.1642, 0.7182, 0.4961], ["Zr", 0.7748, 0.9995, 0.6485], ["O", 0.1779, 0.2079, 0.5965], ["O", 0.6832, 0.6217, 0.7723], ["O", 0.7627, 0.4141, 0.5826], ["O", 0.0709, 0.1422, 0.4894], ["O", 0.4834, 0.0884, 0.7511], ["O", 0.2765, 0.9938, 0.8151], ["O", 0.9568, 0.8742, 0.8534], ["Zr", 0.334, 0.7676, 0.3077], ["O", 0.8175, 0.3225, 0.3347], ["Sr", 0.7383, 0.8578, 0.8073], ["Zr", 0.4652, 0.5068, 0.7653], ["O", 0.802, 0.5364, 0.6984], ["O", 0.6345, 0.8285, 0.3887], ["O", 0.6659, 0.294, 0.482], ["O", 0.2386, 0.4891, 0.639], ["Zr", 0.5098, 0.3313, 0.4596], ["Zr", 0.0592, 0.315, 0.6157], ["O", 0.5951, 0.0921, 0.3845], ["O", 0.055, 0.3643, 0.5384], ["Zr", 0.6103, 0.4651, 0.5853], ["O", 0.9973, 0.1615, 0.687], ["Zr", 0.0221, 0.29, 0.4605], ["Zr", 0.6619, 0.4872, 0.3257], ["Zr", 0.148, 0.6366, 0.4239], ["O", 0.9558, 0.4387, 0.4367], ["Zr", 0.6519, 0.7357, 0.5376], ["Sr", 0.9119, 0.9462, 0.4225], ["O", 0.9507, 0.396, 0.6493], ["O", 0.3755, 0.7497, 0.71], ["O", 0.4846, 0.5774, 0.5818], ["O", 0.1411, 0.4587, 0.8746], ["Zr", 0.4239, 0.6755, 0.6409], ["Zr", 0.4364, 0.6096, 0.4053], ["O", 0.5399, 0.8576, 0.2896], ["O", 0.1741, 0.9655, 0.5713], ["O", 0.8661, 0.1323, 0.7966], ["O", 0.3421, 0.9615, 0.3074], ["Zr", 0.0199, 0.026, 0.5563], ["O", 0.9407, 0.6283, 0.8017], ["Zr", 0.6845, 0.8035, 0.3123], ["O", 0.0713, 0.4297, 0.7599], ["O", 0.0286, 0.5718, 0.2125], ["Zr", 0.0751, 0.8404, 0.7954], ["O", 0.0273, 0.2006, 0.3876], ["Zr", 0.3259, 0.1254, 0.3366], ["O", 0.2442, 0.2294, 0.2962], ["Zr", 0.5472, 0.9301, 0.4312], ["O", 0.6199, 0.8507, 0.5998], ["O", 0.1136, 0.6501, 0.3341], ["O", 0.3595, 0.7868, 0.401], ["O", 0.8964, 0.1099, 0.5829], ["O", 0.8144, 0.7452, 0.3513], ["O", 0.4714, 0.9538, 0.4988], ["O", 0.5306, 0.7374, 0.4789], ["Sr", 0.1174, 0.6232, 0.686], ["Zr", 0.0013, 0.7616, 0.3414], ["Sr", 0.6221, 0.1187, 0.2864], ["O", 0.4685, 0.6326, 0.8241], ["O", 0.6724, 0.4252, 0.3996], ["O", 0.1099, 0.0687, 0.7675], ["Sr", 0.8868, 0.5706, 0.5032], ["O", 0.7316, 0.2966, 0.7399], ["Zr", 0.3024, 0.8738, 0.5491], ["O", 0.303, 0.746, 0.6024], ["O", 0.8062, 0.1483, 0.4568], ["O", 0.5643, 0.9364, 0.8033], ["Sr", 0.3022, 0.4316, 0.5264], ["O", 0.6593, 0.5563, 0.5101], ["H", 0.9874, 0.6271, 0.2018], ["H", 0.2005, 0.6398, 0.2193], ["H", 0.8185, 0.3399, 0.1953], ["H", 0.6914, 0.6501, 0.2226], ["H", 0.1537, 0.416, 0.9055], ["H", 0.6628, 0.2482, 0.8865], ["H", 0.3879, 0.6171, 0.8447], ["H", 0.0079, 0.9608, 0.8729]]}, "definitions": "The barrier for holes is the channel's valence edge less the insulator's, and that for electrons is the insulator's conduction edge less the channel's. By our own rule, the glass's valence edge passes over one filled level for every 20 anions, which in oxides usually puts it 0.2 to 0.7 eV under the highest, and with nitrogen can put it further. Its conduction edge passes over up to as many empty levels that are spread over fewer than ten atoms.", "run_times": ["r²SCAN and HSE06 on the channel in our DFT code, 2 runs (3 to 12 atoms): 8 to 30 s each on 16 vCPUs (AMD EPYC, Intel Xeon).", "melt, quench and vibrations of the glass with PET-MAD, 6 runs (98 atoms): 1,783 to 4,442 s each on 4 vCPUs (AMD EPYC).", "r²SCAN relaxation of the glass in our DFT code, 6 runs (98 atoms): 86 to 854 s each on 16 vCPUs (AMD EPYC).", "levels of the glass in our DFT code, once with HSE06 and twice with dielectric-dependent PBE0, 6 runs (98 atoms): 192 to 297 s each on 16 vCPUs (AMD EPYC, Intel Xeon).", "melt and quench of the film with PET-MAD, 16 runs (124 atoms): 1,060 to 4,736 s each on 4 vCPUs (AMD EPYC, Intel Xeon).", "relaxation of the sheet on the film with PET-MAD and D3, 16 runs (160 atoms): 455 to 1,430 s each on 4 vCPUs (AMD EPYC, Intel Xeon).", "r²SCAN+rVV10 relaxation of the stack in our DFT code, 16 runs (160 atoms): 55 to 274 s each on 16 vCPUs (AMD EPYC, Intel Xeon)."]}